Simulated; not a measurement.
{"formula": "V2O5", "space_group": "Pmmn", "property": "phonon spectrum", "method": {"name": "harmonic phonons by finite displacements in r²SCAN+rVV10", "program": "The DFT code for the forces and phonopy 4.13 for the interpolation, with our own scripts for the force constants and sums", "known_error": "In our tests of r²SCAN on insulators without moments, the highest optical frequency at Γ, without any longitudinal shift, was typically 1.3% from the measured one (91 crystals) and the entropy at 298 K 1.2% (62), with nine in ten within about 6 and 4%, but one soft polar mode was 30% too low."}, "notes": ["The force constants are from frozen waves at 9 distinct wavevectors, on a superlattice that is at least 11 Å across.", "The LO–TO splitting is from Born charges and ε∞ found by perturbation theory with r²SCAN.", "The optical frequencies at Γ are without the shift of the longitudinal modes.", "The sums over the modes are given whether or not the crystal survives to each temperature, and leave out anharmonicity and thermal expansion.", "An instability between the calculated wavevectors could be missed, as could a weak one to a uniform strain.", "The Debye temperature is that of a Debye spectrum with the same mean frequency, and can lie far from the usual one, which rests on the sound waves.", "Wavevectors q are in the reciprocal axes of the conventional cell.", "The remaining notes are on the crystal's structure and ground state.", "A real form can lie above another if it is made at high pressure or temperature. DFT can also misrank two forms, as r²SCAN puts rutile above anatase, and hcp Co above bcc.", "In our tests on thirteen oxides of pentavalent V, the gap in r²SCAN was from 13% narrower than the measured one to 30% wider, and more often wider."], "caution": "Some of these results are doubtful; see the notes after them.", "values": {"has_imaginary_modes": false, "highest_frequency_cm-1": 1106, "optical_frequencies_at_gamma_cm-1": [64, 84, 115, 153, 153, 155, 162, 206, 210, 214, 227, 282, 287, 295, 298, 299, 308, 320, 327, 337, 364, 366, 411, 432, 479, 481, 494, 500, 503, 543, 636, 703, 703, 796, 976, 1016, 1019, 1035, 1036], "highest_longitudinal_frequency_at_gamma_cm-1": 1104, "frequencies_at_zone_boundary_cm-1": {"q = (0, 1/2, 0)": [46, 46, 49, 49, 109, 109, 141, 141, 154, 154, 206, 206, 220, 220, 291, 291, 292, 292, 299, 299, 326, 326, 375, 375, 401, 401, 476, 476, 497, 497, 520, 520, 619, 619, 703, 703, 978, 978, 1019, 1019, 1036, 1036], "q = (0, 0, 1/2)": [82, 84, 93, 98, 106, 117, 118, 125, 157, 159, 193, 218, 222, 227, 263, 281, 286, 286, 288, 294, 300, 315, 350, 355, 405, 410, 427, 475, 482, 491, 496, 497, 537, 590, 698, 698, 787, 816, 1080, 1090, 1092, 1103], "q = (1/2, 0, 1/2)": [88, 88, 91, 91, 99, 99, 146, 146, 169, 169, 204, 204, 213, 213, 291, 291, 359, 359, 371, 371, 390, 390, 415, 415, 418, 418, 452, 452, 462, 462, 521, 521, 576, 576, 780, 780, 846, 846, 1065, 1065, 1071, 1071], "q = (1/2, 1/2, 1/2)": [90, 90, 90, 90, 99, 99, 146, 146, 169, 169, 205, 205, 211, 211, 292, 292, 352, 352, 376, 376, 388, 388, 412, 412, 430, 430, 437, 437, 472, 472, 519, 519, 578, 578, 780, 780, 846, 846, 1065, 1065, 1071, 1071], "q = (0, 1/2, 1/2)": [90, 90, 101, 101, 102, 102, 129, 129, 158, 158, 196, 196, 224, 224, 265, 265, 286, 286, 291, 291, 315, 315, 362, 362, 408, 408, 473, 473, 493, 493, 504, 504, 543, 543, 698, 698, 802, 802, 1083, 1083, 1099, 1099], "q = (1/2, 0, 0)": [127, 127, 143, 143, 165, 165, 170, 170, 175, 175, 240, 240, 243, 243, 302, 302, 331, 331, 340, 340, 380, 380, 407, 407, 413, 413, 460, 460, 476, 476, 532, 532, 583, 583, 816, 816, 877, 877, 1019, 1019, 1021, 1021], "q = (1/2, 1/2, 0)": [133, 133, 141, 141, 158, 158, 165, 165, 183, 183, 241, 241, 241, 241, 302, 302, 331, 331, 341, 341, 375, 375, 402, 402, 428, 428, 443, 443, 489, 489, 528, 528, 585, 585, 816, 816, 877, 877, 1019, 1019, 1021, 1021]}, "dispersion_cm-1": {"(ζ, 0, 0)": {"ζ = 0": [0, 0, 0, 64, 84, 115, 153, 153, 155, 162, 206, 210, 226, 227, 282, 287, 298, 299, 308, 320, 325, 327, 337, 364, 366, 411, 432, 479, 481, 494, 503, 543, 636, 703, 703, 796, 858, 976, 1016, 1019, 1035, 1036], "ζ = 1/4*": [91, 92, 120, 121, 130, 145, 159, 181, 197, 197, 208, 225, 228, 235, 293, 297, 314, 314, 324, 339, 354, 359, 369, 381, 413, 414, 415, 459, 461, 491, 520, 528, 554, 634, 809, 846, 849, 932, 1017, 1020, 1028, 1030], "ζ = 1/2": [127, 127, 143, 143, 165, 165, 170, 170, 175, 175, 240, 240, 243, 243, 302, 302, 331, 331, 340, 340, 380, 380, 407, 407, 413, 413, 460, 460, 476, 476, 532, 532, 583, 583, 816, 816, 877, 877, 1019, 1019, 1021, 1021]}, "(0, ζ, 0)": {"ζ = 0": [0, 0, 0, 64, 87, 115, 153, 153, 155, 162, 206, 210, 214, 227, 283, 287, 295, 298, 299, 308, 320, 327, 364, 366, 398, 411, 479, 481, 494, 500, 503, 543, 592, 636, 703, 703, 976, 981, 1019, 1020, 1035, 1036], "ζ = 1/4*": [25, 25, 55, 59, 75, 126, 144, 153, 154, 155, 204, 209, 216, 225, 285, 288, 294, 298, 299, 301, 322, 330, 361, 383, 390, 410, 478, 478, 495, 499, 509, 534, 602, 632, 703, 703, 976, 980, 1019, 1019, 1035, 1036], "ζ = 1/2": [46, 46, 49, 49, 109, 109, 141, 141, 154, 154, 206, 206, 220, 220, 291, 291, 292, 292, 299, 299, 326, 326, 375, 375, 401, 401, 476, 476, 497, 497, 520, 520, 619, 619, 703, 703, 978, 978, 1019, 1019, 1036, 1036]}, "(0, 0, ζ)": {"ζ = 0": [0, 0, 0, 64, 84, 115, 153, 153, 155, 163, 206, 210, 214, 227, 282, 287, 295, 298, 299, 309, 320, 327, 337, 364, 366, 411, 432, 479, 494, 500, 503, 504, 543, 638, 703, 703, 796, 976, 1016, 1035, 1036, 1104], "ζ = 1/4*": [36, 55, 59, 73, 88, 94, 138, 154, 155, 156, 198, 214, 220, 227, 274, 286, 288, 294, 295, 298, 311, 316, 343, 361, 389, 417, 420, 476, 493, 493, 499, 500, 540, 608, 701, 701, 788, 877, 1058, 1067, 1074, 1106], "ζ = 1/2": [82, 84, 93, 98, 106, 117, 118, 125, 157, 159, 193, 218, 222, 227, 263, 281, 286, 286, 288, 294, 300, 315, 350, 355, 405, 410, 427, 475, 482, 491, 496, 497, 537, 590, 698, 698, 787, 816, 1080, 1090, 1092, 1103]}}, "density_of_states": {"bin_width_cm-1": 100, "percent_of_modes": [6, 18, 15, 16, 15, 9, 1, 3, 5, 1, 9, 0]}, "mean_frequency_cm-1": 425, "mean_frequency_by_element_cm-1": {"V": 368, "O": 448}, "debye_temperature_of_the_mean_frequency_K": 815, "widest_gap_cm-1": 35, "branch_groups": [{"branches": 14, "range_cm-1": [0, 243], "kinetic_energy_percent": {"O": 64, "V": 36}}, {"branches": 24, "range_cm-1": [263, 981], "kinetic_energy_percent": {"O": 75, "V": 25}}, {"branches": 4, "range_cm-1": [1016, 1106], "kinetic_energy_percent": {"O": 77, "V": 23}}], "zero_point_energy_meV_per_atom": 79.0, "vibrational_free_energy_meV_per_atom": {"50 K": 79, "100 K": 77, "200 K": 69, "298 K": 54, "600 K": -25, "1000 K": -184}, "vibrational_entropy_J_per_K_mol_atoms": {"50 K": 1.1, "100 K": 4.3, "200 K": 11.5, "298 K": 17.8, "600 K": 32.0, "1000 K": 43.8}, "isochoric_heat_capacity_J_per_K_mol_atoms": {"50 K": 2.5, "100 K": 7.1, "200 K": 13.9, "298 K": 17.7, "600 K": 22.3, "1000 K": 23.9}, "isochoric_specific_heat_at_298_K_J_per_g_K": 0.68, "mean_on_site_force_constant_N_per_m": {"V": 622, "O": 269}, "rms_displacement_along_one_axis_at_298_K_Å": null, "rms_displacement_along_one_axis_at_0_K_Å": null, "rms_displacement_by_axis_at_298_K_Å": null}, "measured": ["The measured heat capacity is 18.23 J/(K·mol of atoms), at 298 K, by drop calorimetry (Cook, Journal of the American Chemical Society, 1947).", "The measured standard entropy is 18.71 J/(K·mol of atoms), at 298 K (quoted by the CRC Handbook of Chemistry and Physics, 2000).", "The measured highest Raman-active phonon that isn't an LO mode is 994 cm⁻¹, by Raman spectroscopy, on a powder (Ruan et al., Nature Communications, 2022).", "A measured heat capacity is at constant pressure, and so tends to lie above one at constant volume. It also includes any share of the spins and of the conduction electrons.", "A measured entropy includes any share of the spins and of the conduction electrons, and what expansion adds, which a value at a fixed volume leaves out.", "A measured frequency includes anharmonicity, which a harmonic one leaves out, and a mode that the measurement doesn't see can lie higher.", "Measured: heat capacity 127.7 J/(mol K), or 18.24 J/(K·mol of atoms) (298 K).", "Measured: heat capacity 127.7 J/(mol K) (298 K).", "Measured: heat capacity 31 cal/(mol K) (298 K).", "Measured: highest zone-centre phonon 996 cm⁻¹ (layered V2O5 (PDF 41-1426), powder, operando Raman spectroscopy).", "Measured: highest zone-centre phonon 992 cm⁻¹ (Raman spectroscopy).", "Measured: standard entropy 31.3 cal/(mol K) (298.15 K).", "Measured: standard entropy 31.3 cal/(mol K), or 18.7 J/(K·mol of atoms) (298.15 K)."], "structure": {"origin_choice": 2, "cell": {"a": 3.535, "b": 11.564, "c": 4.222}, "sites": [["V", "4e", 0.25, 0.1018, 0.1118], ["O", "2a", 0.25, 0.25, 1.0064], ["O", "4e", 0.25, 0.1032, 0.4852], ["O", "4e", 0.25, 0.5687, 0.9962]], "relaxed_in": "r²SCAN+rVV10", "starting_structure": "a measured one from the Crystallography Open Database"}, "ground_state": {"method": "r²SCAN+rVV10", "program": "dft", "energy_above_hull_meV_per_atom": 13, "magnetic_order": "none"}, "notes_on_the_results": {"notes": ["No mode is imaginary at the wavevectors that were calculated. Between them the interpolation dips to 29i cm⁻¹ in a few modes, which is probably its own error. Calculated directly at q = (0, 1/5, 1/5), where it gave 25i, the lowest mode is 45 cm⁻¹.", "The zone's boundary is listed only where a wave doubles the cell. The softest mode there has 59% of its kinetic energy on V and 41% on O, and moves the atoms mostly along a.", "The displacements are unsettled and may be far off, and the sums at 50 to 200 K are less sure than the rest, since they rest on the longest waves, which the interpolation makes too soft.", "The dispersion's lines are in the reciprocal axes of the conventional cell, and run from Γ up to the wave that doubles the primitive cell. A point with * is interpolated, which is least sure for the lowest branches, and can make a real mode imaginary. At ζ = 0 the longitudinal modes have their shift for that direction. Here the interpolation may well make the lowest modes too soft.", "The remaining notes are on the crystal's structure and ground state.", "The crystal lies 13 meV per atom above another structure of this formula, one from our own calculations in space group P4/n."]}, "run_times": {"this_property": ["r²SCAN+rVV10 single point, 2 runs (14 atoms): 10 s (144 k-points) and 16 s (150 k-points) on 4 vCPUs (AMD EPYC).", "r²SCAN+rVV10 single point, 94 runs: from 8 s (14 atoms, 144 k-points) to 79 s (70 atoms, 30 k-points) on 16 vCPUs (AMD EPYC), summing to 50 min.", "r²SCAN DFPT permittivity and Born charges with their ground state (14 atoms, 100 k-points, further k-points of its own for the field's response): 11 s on 16 vCPUs (AMD EPYC).", "phonopy, phonon spectrum and thermal properties from given force constants (14 atoms): 6 s on 4 vCPUs (Intel Xeon).", "phonopy, phonon density of states from given force constants (14 atoms): 3 s on 4 vCPUs (Intel Xeon).", "phonopy, phonon dispersion from given force constants (14 atoms): 1 s on 4 vCPUs (Intel Xeon).", "Together these used 13 vCPU-hours."]}}